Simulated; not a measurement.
{"fragment": "HCN", "formula": "CHN", "covered_by": "N*, 14 in the cell, or 12.1 a nm²", "face": "Al₃Sc(111)", "about": "Part of a network of reactions for the thermal atomic layer deposition of Al3Sc on itself. The slab was cut from the crystal at rev-vdW-DF2's lattice (a = 4.094 Å), and is 7.3 Å thick, with its lowest 50% of atoms held and Al and Sc outermost. In rev-vdW-DF2 it had the lowest surface energy of 9 endings of 5 low-index faces that aren't polar, each in its smallest cell, at chemical potentials midway between those of the film's equilibria with its two neighbouring solids. In rev-vdW-DF2's tests of this slab with Cl, CO and an adatom, a finer k-mesh than the energies' moved an energy of adsorption by up to 0.03 eV (2.3%), a wider cell (where the site was the same) by 0.04 eV (2.8%), and more held layers by 0.11 eV (7.6%), where the percentages are of those energies' mean size.", "method": "Plane-wave PAW DFT in our DFT code. rev-vdW-DF2 made the structures and vibrations, from starts that learned potentials proposed, and r²SCAN+rVV10, optB88-vdW and RPBE are single points on those structures. optB88-vdW is close kin to rev-vdW-DF2, so their agreement shows little. RPBE has no dispersion, so it binds large fragments too weakly, to the slab and to each other. A star marks what is adsorbed. Energies are electronic, with no zero-point energy unless they say so. PET-MAD ran with D3 dispersion. The slab is Al48Sc16, with its lowest 32 atoms held, in a cell of 1.16 nm² by 22.5 Å, with a dipole correction. Its k-mesh is 2×2 shifted for structures and 3×3 shifted for energies, which are extrapolated from a Gaussian smearing of 0.2 eV. Each energy had a search for lower electronic states. rev-vdW-DF2's also tested for a magnet, and the other methods have spin only where it found one. In a bond or a structure the slab's atoms are marked (s) and the layer's (l), and z is from the slab's highest atom under the layer alone. Atoms count as bonded within 1.22 times the sum of their covalent radii plus 0.1 Å, and hollows of different stacking aren't told apart. Wavenumbers are with the slab held still, so by the reduced mass the stretch of a bond to one of its atoms is too low, by up to about half where that atom is much the lighter. The layer is held still too, so the stretch of a heavy atom's bond to one of its light atoms can be several times too low. The layer's copies are spectators, and whatever the equation names is added to them. Every structure has that same count, which stay whole on the slab but are arranged anew, and its energy is taken against the layer alone, as its own search arranged it, which needn't be the lowest way. What is added can squeeze the spectators into the rest of a small cell, which can cost more than on a wide face at this coverage. Only a metal atom that is added, bare or in a complex, may bond to spectators, and not if one of its ligands is their like. Any other bond to one counts as another species, and so as another step. Whether such a layer would form, or last at a process's temperature, isn't tested here.", "the_layer_alone_in_rev-vdW-DF2": {"copies_by_their_bonds": {"N to 2 Al and 1 Sc": 7, "N to 3 Al and 1 Sc": 4, "N to 3 Al and 2 Sc": 2, "N to 3 Al": 1}, "copies_under_a_slab_atom": 6, "it_rebuilds_the_face": "It moves atoms of the slab by up to about 1.8 Å."}, "known_errors": ["Against 9 binding energies of H, O and small molecules on Ru, Rh and Ir, derived from measurements, the mean absolute error was 0.33 eV (29% of the mean size) in rev-vdW-DF2, 0.49 (43%) in r²SCAN+rVV10, 0.33 (29%) in optB88-vdW and 0.29 (25%) in RPBE. In rev-vdW-DF2, all of them were too strong. RPBE's error is mostly that of NH₃ and two alkanes, which it binds too weakly or not at all. In rev-vdW-DF2, 7 differences between them of over 0.2 eV (0.61 on average) were 25% off, and 100% had the right sign. So rev-vdW-DF2 missed our pass mark (0.2 eV and 25%, with differences under 50% off and 85% right in sign). Trends between faces are barely tested. No measured case had a halogen, a precursor or a large ligand, or was on Mo or a compound.", "That check is of clean faces. Among spectators only two values were checked, water's binding among O on Ru and CO's barrier to burning among O on Rh (with 0.44 of a layer, against the measured 0.5), and the mean absolute error was 0.18 eV (20% of the mean size) in rev-vdW-DF2, 0.33 (37%) in r²SCAN+rVV10, 0.18 (21%) in optB88-vdW and 0.27 (30%) in RPBE. These are too few for a pass.", "A lower arrangement may exist. A fragment that is no step's reactant has seldom had such a start.", "Of 161 random states and tops on covered faces, a search twice as long from another seed found one lower by over 0.1 eV for 29 (18%), by 1.12 eV at most, and only a higher one for 25. It found one for 1 of the 2 that had none.", "In 14 random cases with no spin in the narrower cells, VASP's r²SCAN+rVV10 gave the saddles' heights over their two ends within 0.008 eV of this program's on average (1.0% of their mean size), and 0.04 eV at worst."], "search": "The learned potential PET-MAD relaxed 120 starts, and then 64 changes to the lowest. Some were set aside, as it bonded to a spectator (13 starts); two spectators came within bonding distance (2 starts); it broke up (1 start); one of the slab's atoms left its site (1 start). Another learned potential relaxed the lowest again. DFT relaxed 4 of the proposed structures.", "reaction": "HCN(g) → HCN*", "its_energy_eV": {"covered": {"rev-vdW-DF2": -3.17, "r²SCAN+rVV10": -3.41, "optB88-vdW": -3.28, "RPBE": -2.54, "range": "0.87 eV, 28% of their mean size (0.24 eV without RPBE)", "signs": "agree"}, "clean": {"rev-vdW-DF2": -1.74, "r²SCAN+rVV10": -1.94, "optB88-vdW": -1.8, "RPBE": -0.9}}, "rise_from_the_clean_face_eV": {"rev-vdW-DF2": -1.43, "r²SCAN+rVV10": -1.47, "optB88-vdW": -1.48, "RPBE": -1.64, "range": "0.21 eV, 14% of their mean size (0.05 eV without RPBE)", "signs": "agree"}, "in_rev-vdW-DF2": {"bonded": "C to 2 Al and 1 Sc; N to 2 Al and 1 Sc", "bonded_on_the_clean_face": "C to 2 Al and 1 Sc; N to 2 Al and 1 Sc", "bonds_to_the_slab_Å": {"C1–Al(s)": [2.0, 2.1], "C1–Sc(s)": [2.65], "N3–Al(s)": [1.91, 1.92], "N3–Sc(s)": [2.09]}, "own_bonds_Å": {"C1–H2": 1.11, "C1–N3": 1.55}, "bader_charge_e": -2.87, "bader_charges_e": {"C1": -1.04, "H2": -0.03, "N3": -1.8}, "work_function_eV": {"the_layer_alone": 4.31, "with_it": 3.31}, "wavenumbers_cm-1": "323 375 472 525 571 727 824 1140 2883", "to_the_nearest_spectators_Å": ["C1–N(l) 2.92", "C1–N(l) 3.07", "N3–N(l) 3.11"], "structure_Å": "C1 0.00 0.00 -0.35; H2 0.69 0.08 0.51; N3 -0.62 -1.42 -0.40; Sc(s) 1.77 1.29 -1.84; Al(s) -1.30 1.40 -0.91; Al(s) 0.50 -1.29 -1.94; Sc(s) -0.20 -3.28 0.44; Al(s) -2.33 -1.37 -1.28; N(l) -2.44 0.34 -1.93; N(l) -0.22 2.78 -1.65; N(l) -1.77 -4.30 -0.17"}, "notes_on_the_results": {"doubts": ["HCN*, with the layer, moves an atom of the slab by about 2.34 Å, so it doesn't simply lie on the face as that was cut."]}, "run_times": ["a search for a fragment's layers with the learned potential PET-MAD (84 atoms): 2,096 s on 16 vCPUs (AMD EPYC).", "anneals by molecular dynamics, and relaxations with a learned potential, and not DFT (78 atoms): 78 s on one shared H100.", "relaxations with a learned potential, and not DFT, 2 runs (78 to 81 atoms): 1 s each on one shared H100.", "rev-vdW-DF2 relaxation of a slab in our DFT code, 9 runs (78 to 81 atoms): 49 to 89 s each on 16 vCPUs (AMD EPYC, Intel Xeon).", "rev-vdW-DF2 single point on a slab in our DFT code, with a search for lower electronic states, 3 runs (78 to 81 atoms): 14 to 217 s each on 16 vCPUs (AMD EPYC, Intel Xeon).", "a search for a fragment's poses with the learned potential PET-MAD (67 atoms): 186 s on 16 vCPUs (Intel Xeon).", "a search for a fragment's poses among spectators with the learned potential PET-MAD (81 atoms): 480 s on 16 vCPUs (AMD EPYC).", "r²SCAN+rVV10 single point on a slab in our DFT code, with a search for lower electronic states, 2 runs (78 to 81 atoms): 102 to 184 s each on 16 vCPUs (AMD EPYC, Intel Xeon).", "optB88-vdW single point on a slab in our DFT code, with a search for lower electronic states, 2 runs (78 to 81 atoms): 25 to 35 s each on 16 vCPUs (AMD EPYC).", "RPBE single point on a slab in our DFT code, with a search for lower electronic states, 2 runs (78 to 81 atoms): 28 to 29 s each on 16 vCPUs (AMD EPYC, Intel Xeon).", "rev-vdW-DF2 force constants of an adsorbate by finite differences in our DFT code (81 atoms): 412 s on 16 vCPUs (Intel Xeon)."]}